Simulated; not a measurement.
{"step": "Sc(Me-amd)* → Sc(CH3NC(CH3)NCH2)* + H*", "abbreviations": {"Me-amd": "N,N'-dimethylacetamidinate, C4H9N2"}, "face": "ScSi(010)", "about": "Part of a network of reactions for the thermal atomic layer deposition of ScSi on itself. The slab was cut from the crystal at rev-vdW-DF2's lattice (a = 3.975, b = 9.870, c = 3.658 Å), and is 7.6 Å thick, with its lowest 50% of atoms held and Sc and Si outermost. In rev-vdW-DF2 it had the lowest surface energy of 26 endings of 9 low-index faces that aren't polar, each in its smallest cell, at chemical potentials midway between those of the film's equilibria with its two neighbouring solids. In rev-vdW-DF2's tests of this slab with Cl, CO and an adatom, a finer k-mesh than the energies' moved an energy of adsorption by up to 0.01 eV (0.6%), a wider cell (where the site was the same) by 0.007 eV (0.3%), and more held layers by 0.02 eV (1.1%), where the percentages are of those energies' mean size. Its low work function can bring the program's warning of density in the vacuum, but 7.5 Å more vacuum moved the energies of HN(CH₃)₂, CH₃ and Br by at most 0.001 eV (0.1% of their binding).", "method": "Plane-wave PAW DFT in our DFT code. rev-vdW-DF2 made the structures and vibrations, from starts that learned potentials proposed, and r²SCAN+rVV10, optB88-vdW and RPBE are single points on those structures. optB88-vdW is close kin to rev-vdW-DF2, so their agreement shows little, and RPBE has no dispersion, so it binds large fragments too weakly. A star marks what is adsorbed. Each fragment is alone in its cell on a clean face, where a film that grows is crowded and rough. Energies are electronic, with no zero-point energy unless they say so. The slab is Sc32Si32, with its lowest 32 atoms held, in a cell of 1.16 nm² by 27.5 Å, with a dipole correction. Its k-mesh is 2×2 shifted for structures and 3×3 for energies, which are extrapolated from a Gaussian smearing of 0.2 eV. Each energy had a search for lower electronic states. rev-vdW-DF2's also tested for a magnet, and the other methods have spin only where it found one. Wavenumbers are with the slab held still, so by the reduced mass the stretch of a bond to one of its atoms is too low, by up to about half where that atom is much the lighter. Reactants and products are each at their lowest found, and apart, from runs that aren't among those timed here. Atoms count as bonded within 1.22 times the sum of their covalent radii plus 0.1 Å, and hollows of different stacking aren't told apart.", "search": "The learned potential PET-MAD began 18 scans and 40 guesses with the bonds half made, and refined the lowest, which it also tried at 24 other places. Another learned potential climbed from 32 copies of the lowest tops. DFT tried 4 of the lowest paths, and a lower one may exist. Moves between sites and conformers are taken to be faster than the step. One calculator jumped between all these structures, which is the likely cause of any warning on its trajectory's energy.", "known_errors": ["Against 15 barriers of small molecules on Ru, Rh, Ir and NiAl, derived from measurements (three are those of functionals that match molecular beams, one of them RPBE), the mean absolute error was 0.41 eV (46% of the mean size) in rev-vdW-DF2, 0.50 (55%) in r²SCAN+rVV10, 0.35 (39%) in optB88-vdW and 0.16 (18%) in RPBE. On average rev-vdW-DF2 put the 7 from the gas 0.56 eV (77%) too low, the 5 splittings on the surface 0.29 eV (31%) too low and the 3 recombinations 0.28 eV (22%) too high. In rev-vdW-DF2, 29 differences between them of over 0.2 eV (0.87 on average) were 58% off, and 86% had the right sign. So rev-vdW-DF2 missed our pass mark (0.2 eV and 25%, with differences under 50% off and 85% right in sign). RPBE met it. Trends between faces are barely tested. No measured case had a halogen, a precursor or a large ligand, or was on Mo or a silicide.", "In all 26 whole reactions that were checked against tabulated enthalpies (of metal halides, carbonyls and RuO₄), all four methods put the way from the gaseous precursor to the film too far uphill, by a mean 1.6 to 1.9 eV a molecule (47% to 57% of the mean size). Their spread doesn't show this error, and how it's shared among the steps is unknown.", "A random 162 steps were searched again on PET-MAD alone, about three times as hard and from another seed. In rev-vdW-DF2 its top was over 0.1 eV lower (about 14% of a typical barrier) in 24, and that much higher in 11. Only 10 of the lower ones were converged saddles that lead to the products, and those were at most 0.5 eV lower.", "As a test of the program alone, VASP made r²SCAN+rVV10 single points on the same structures for 1099 steps of smaller fragments without spin. Its barriers differed from our DFT code's by a mean 0.004 eV (0.6% of their mean size), and by at most 0.03."], "outcome": "The top is a saddle that was converged on DFT's forces, with a negative curvature along its mode. DFT relaxations from its two sides gave the structures before and after it. Those could stop at 0.05 eV/Å, so either may be a shelf and no true minimum.", "top_above_the_reactants_eV": {"rev-vdW-DF2": 1.01, "r²SCAN+rVV10": 1.07, "optB88-vdW": 1.01, "RPBE": 1.1, "range": "0.09 eV, 9% of their mean size (0.06 eV without RPBE)"}, "reaction_energy_eV": {"rev-vdW-DF2": 0.11, "r²SCAN+rVV10": 0.11, "optB88-vdW": 0.07, "RPBE": 0.16, "range": "0.09 eV, 80% of their mean size (0.04 eV without RPBE)", "signs": "agree"}, "rates": {"about": "By transition-state theory, at kT/h over the highest in free energy of the top and the two sides, with no tunnelling, diffusion or count of equivalent paths. Where two fragments meet, a constant is per site, and is to be multiplied by both coverages. The adsorbate's atoms vibrate harmonically on a rigid slab, with imaginary modes and those under 50 cm⁻¹ raised to that, which understates the entropy of what is loosely bound.", "°C": [200, 300, 400], "forward": {"rev-vdW-DF2_zero_point_change_to_the_top_eV": -0.19, "rev-vdW-DF2_prefactor_over_the_top_at_300_°C_per_s": "2.6e+12", "log10_rate_constant_per_s": {"rev-vdW-DF2": [3.6, 5.2, 6.3], "r²SCAN+rVV10": [2.9, 4.6, 5.8], "optB88-vdW": [3.6, 5.2, 6.3], "RPBE": [2.6, 4.4, 5.6], "range": [1.0, 0.8, 0.7], "range_without_RPBE": [0.7, 0.6, 0.5]}}, "backward": {"rev-vdW-DF2_zero_point_change_to_the_top_eV": -0.04, "rev-vdW-DF2_prefactor_over_the_top_at_300_°C_per_s": "3.0e+12", "log10_rate_constant_per_s": {"rev-vdW-DF2": [3.4, 5.0, 6.1], "r²SCAN+rVV10": [2.6, 4.4, 5.6], "optB88-vdW": [2.9, 4.6, 5.8], "RPBE": [2.9, 4.6, 5.8], "range": [0.8, 0.6, 0.5], "range_without_RPBE": [0.8, 0.6, 0.5]}}}, "in_rev-vdW-DF2": {"apart": {"Sc(Me-amd)*": "Sc to 4 Sc and 1 Si; N to 1 Sc (×2)", "Sc(CH3NC(CH3)NCH2)*": "Sc to 4 Sc and 1 Si; C to 1 Sc; N to 1 Sc (×2)", "H*": "H to 2 Sc"}, "along_the_path": {"before": {"eV_against_the_top_on_the_structures_mesh": -0.28, "parting_C13–H16_Å": 1.18, "bonded": "Sc to 4 Sc and 1 Si; N to 1 Sc; C to 1 Sc (×2); H to 1 Sc"}, "top": {"eV_against_the_top_on_the_structures_mesh": 0.0, "parting_C13–H16_Å": 1.71, "bonded": "Sc to 4 Sc and 1 Si; N to 1 Sc; C to 1 Sc (×2); H to 1 Sc (×2)"}, "after": {"eV_against_the_top_on_the_structures_mesh": -1.6, "parting_C13–H16_Å": 3.93, "bonded": "Sc to 4 Sc and 1 Si; N to 1 Sc (×2); C to 1 Sc; H to 1 Sc"}}, "at_the_top": {"bonds_to_the_slab_Å": {"Sc1–Si(s)": [2.65], "Sc1–Sc(s)": [3.17, 3.28, 3.3, 3.46], "N6–Sc(s)": [2.21], "C7–Sc(s)": [2.45], "C8–Sc(s)": [2.69], "H11–Sc(s)": [2.27], "H16–Sc(s)": [2.22]}, "own_bonds_Å": {"Sc1–N6": 2.18, "C2–N6": 1.47, "Sc1–C7": 2.22, "N6–C7": 1.47, "C7–C8": 1.51, "Sc1–N12": 2.08, "C7–N12": 1.5, "Sc1–C13": 2.53, "N12–C13": 1.34, "Sc1–H16": 2.01}, "bader_charge_e": -0.62, "bader_charges_e": {"Sc1": 1.31, "C2": 0.3, "N6": -1.21, "C7": 0.16, "C8": -0.03, "N12": -1.1, "C13": 0.44}, "work_function_eV": {"clean": 2.93, "with_it": 3.08}, "d_band_centre_of_the_bonded_atoms_when_clean_eV": 1.38, "moment_of_the_cell_μB": 0.85, "largest_move_of_a_slab_atom_Å": 0.25, "wavenumbers_cm-1": "650i 75 89 92 124 146 168 175 189 197 216 253 274 326 382 430 468 517 599 648 698 796 909 968 1018 1046 1068 1080 1099 1135 1157 1239 1286 1349 1371 1383 1418 1445 1464 1481 2700 2862 2894 2914 2927 2938 2997 3055", "structure_Å": "Sc1 0.00 0.00 2.07; C2 2.95 -0.98 3.16; H3 2.55 -0.78 4.17; H4 3.56 -1.91 3.22; H5 3.65 -0.16 2.91; N6 1.89 -1.08 2.15; C7 0.81 -2.03 2.45; C8 1.16 -3.48 2.72; H9 0.32 -3.99 3.21; H10 2.05 -3.58 3.38; H11 1.43 -4.09 1.82; N12 0.00 -1.44 3.56; C13 -1.32 -1.64 3.47; H14 -1.73 -2.53 2.96; H15 -1.95 -1.20 4.25; H16 -1.89 -0.66 2.18; Si(s) 0.05 -0.28 -0.57; Sc(s) -0.18 2.40 0.00; Sc(s) -2.61 -0.31 0.11; Sc(s) 0.34 -2.91 0.22; Sc(s) 2.69 -0.41 0.20"}}, "run_times": ["a search for a fragment's poses with the learned potential PET-MAD (80 atoms): 744 s on 16 vCPUs (Intel Xeon).", "a search for a step's saddles with the learned potential PET-MAD (80 atoms): 1,756 s on 16 vCPUs (Intel Xeon).", "rev-vdW-DF2 search for a saddle and its ends in our DFT code, with the learned potential PET-MAD choosing the steps, 2 runs (80 atoms): 1,305 to 3,228 s each on 16 vCPUs (AMD EPYC, Intel Xeon).", "rev-vdW-DF2 relaxation of a slab in our DFT code (64 atoms): 66 s on 16 vCPUs (Intel Xeon).", "rev-vdW-DF2 single point on a slab in our DFT code, with a search for lower electronic states, 3 runs (64 to 80 atoms): 44 to 1,009 s each on 16 vCPUs (Intel Xeon).", "r²SCAN+rVV10 single point on a slab in our DFT code, with a search for lower electronic states, 2 runs (64 to 80 atoms): 309 to 394 s each on 16 vCPUs (AMD EPYC, Intel Xeon).", "optB88-vdW single point on a slab in our DFT code, with a search for lower electronic states, 2 runs (64 to 80 atoms): 57 to 409 s each on 16 vCPUs (AMD EPYC, Intel Xeon).", "RPBE single point on a slab in our DFT code, with a search for lower electronic states, 2 runs (64 to 80 atoms): 38 to 404 s each on 16 vCPUs (AMD EPYC, Intel Xeon).", "searches for saddles and their ends with a learned potential, and not DFT (80 atoms): 16 s on one shared H100.", "rev-vdW-DF2 force constants of an adsorbate by finite differences in our DFT code, 3 runs (80 atoms): 850 to 1,809 s each on 16 vCPUs (AMD EPYC, Intel Xeon)."]}